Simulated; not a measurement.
{"formula": "La5RuAg", "space_group": "C2/c", "property": "Mössbauer parameters", "of": {"nucleus": "99Ru"}, "method": {"name": "r²SCAN", "program": "dft", "known_error": "In our tests its isomer shifts missed 11 measured ones by 0.06 mm/s on average, of a range of 1.9."}, "notes": ["The parameters are for atoms at rest. Velocities are for the γ ray of 89.4 keV. The coupling is eQVzz, for the excited level's tabulated quadrupole moment Q of +231 mb (Stone, IAEA, INDC(NDS)-0833, 2021).", "The isomer shift is against Ru metal, from the density at the nucleus by a straight line that is fitted to the measured shifts of 11 sites. Four of those are complex ions, which we calculated in salts of our own choice. We haven't compared this nucleus's calculated couplings with measured ones."], "values": {"sites": {"Ru": {"isomer_shift_mm_per_s": 0.19, "quadrupole_coupling_mm_per_s": -1.1, "Vzz_1e21_V_per_m2": -14.2, "asymmetry": 0.79, "Vzz_axis": "at 90° to its shortest bond (to La)"}}}, "structure": {"cell": {"a": 10.049, "b": 7.38, "c": 12.374, "beta": 107.57}, "sites": [["La", "4e", 0, 0.0282, 0.25], ["La", "8f", 0.119, 0.3205, 0.5591], ["La", "8f", 0.2408, 0.1843, 0.1321], ["Ru", "4a", 0, 0, 0], ["Ag", "4e", 0, 0.4431, 0.25]], "relaxed_in": "r²SCAN", "starting_structure": "a calculated one from the Alexandria database"}, "ground_state": {"method": "r²SCAN", "program": "dft", "energy_above_hull_meV_per_atom": 104, "magnetic_order": "none"}, "notes_on_the_results": {"notes": ["By Löwdin's projections, Ru's d orbitals hold 7.45 electrons, and dxy + dx²−y² − (dxz + dyz)/2 − dz² is −0.05, with z along the axis of Vzz. These counts move charge from anions to cations, so they compare only between sites with like neighbours, and to about 0.03 electron. A positive imbalance makes Vzz more positive, but uneven p orbitals, which aren't counted, often outweigh it."]}, "run_times": {"this_property": ["r²SCAN single point with electric field gradients, 2 runs (14 atoms): 28 s (243 k-points) and 42 s (484 k-points) on 16 vCPUs (Intel Xeon).", "r²SCAN single point (14 atoms, 243 k-points): 64 s on 16 vCPUs (Intel Xeon).", "Together these used 36 vCPU-minutes."]}}